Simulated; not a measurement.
{"formula": "Si2SeS3", "space_group": "Cm", "property": "point defect", "of": {"defect": "Si vacancy"}, "method": {"name": "r²SCAN+rVV10 supercell at one k-point, searched from several starting structures in PBEsol, corrected for its size, and set against HSE06's band edges", "program": "VASP 6.6.1, with our DFT code for the band edges and the permittivity, and pydefect 0.10.1 for the correction", "known_error": "This sort of defect wasn't checked systematically, but donors' levels deeper than 0.1 eV were 0.4 eV from measured ones on average, and anion vacancies' 0.6 eV; formation energies were 0.5 eV off for Schottky and Frenkel pairs, nearly all in halides, and a like calculation of neutral oxygen vacancies was 0.8 eV off."}, "notes": ["Charges from +2 to −4 were calculated, in a supercell of 48 atoms whose images lie 11.2 Å apart. There, at one mean-value k-point, away from Γ, VASP relaxed 44 defect structures with PBEsol, and then, with r²SCAN+rVV10, the best at each charge that the defect held. A relaxation stops, often at its first step in the second functional, once it is predicted to gain under 4 meV more in the first or 8 meV in the second, and that gain is counted. One that runs out of steps may have up to 50 meV left. The size correction (after Kumagai and Oba) uses a static permittivity of 3.7 to 8.0 by axis.", "The remaining notes are on the crystal's structure and ground state.", "The gap in r²SCAN+rVV10 is typically 20 to 30% too narrow, by our tests."], "caution": "Some of these results are doubtful; see the notes after them.", "values": {"stable_charges": null, "transition_levels": null, "formation_energy_with_fermi_level_at_valence_band_top_eV": null, "formation_energy_with_fermi_level_in_mid_gap_eV": null}, "structure": {"cell": {"a": 11.173, "b": 5.597, "c": 5.618, "beta": 119.97}, "sites": [["Si", "4b", 0, 0.2472, 0], ["Se", "2a", 0.3722, 0, 0.6461], ["S", "2a", 0.1181, 0, 0.9115], ["S", "2a", 0.6164, 0, 0.3186], ["S", "2a", 0.8865, 0, 0.1012]], "relaxed_in": "r²SCAN+rVV10", "starting_structure": "a calculated one from the Open Quantum Materials Database"}, "ground_state": {"method": "r²SCAN+rVV10", "program": "our DFT code", "energy_above_hull_meV_per_atom": 13, "magnetic_order": "none"}, "notes_on_the_results": {"notes": ["The band edges are HSE06's, by our DFT code, 3.5 eV apart. Aligned by the mean electrostatic potential, HSE06's valence-band top lies 0.41 eV below r²SCAN+rVV10's, and its conduction-band bottom 0.29 eV above r²SCAN+rVV10's, whose gap is 2.79 eV with the supercell's settings. Unless it is said below, a deep level stays put while those edges move, so its depth changes by that edge's shift.", "The defect's levels aren't settled, since at a charge of +2, −2 and −3 the whole cell rearranged. Started from the same rearrangement, the perfect supercell gains nothing that matters in PBEsol, so the rearrangement is the defect's own, and reaches too far for this cell.", "The study goes on without counting those runs of the defect, so none of the numbers below is settled. That leaves no calculated state at a charge of +2 and −3, though one there may be stable. It may lie far lower, so any formation energy below may be far too high, and any charge beyond those that were calculated is a guess. As the Fermi level rises through the gap, the defect's charge goes from +1 to 0, then −1, then −2. (+1/0) lies 0.69 eV above the valence-band top and 2.80 eV below the conduction-band bottom. (0/−1) isn't settled: it comes out 2.03 eV above the valence-band top and 1.46 eV below the conduction-band bottom, but would move towards the trapped hole's level by as much as that one is too deep. The crossing (0/−2) doesn't depend on that, and lies 2.56 eV above the valence-band top. (−1/−2) lies 3.09 eV above the valence-band top and 0.40 eV below the conduction-band bottom: its hole traps itself on a single S (one with 1 Si neighbour). That comes from the closed shell's own orbital, counted from the band edge, which avoids the self-interaction that spreads such a carrier. This level moves with that edge, so HSE06's shift is no part of its depth.", "At a charge of −2, its 3 nearest S (at first 2.14 Å away) move by up to 0.4 Å outwards and 0.5 Å inwards, and its nearest Se (at first 2.27 Å away) moves about 0.6 Å inwards, and one S and one Se have formed a bond of 2.31 Å. At a charge of 0, one Se atom nearby moves 2.8 Å, into the empty site, and then has 3 S at 2.28 to 2.55 Å. At a charge of +1, with one unpaired electron and 65% of the atoms' spin on one Se and one S, one Se atom nearby moves 2.2 Å, into the empty site, and then has 3 S at 2.23 to 2.59 Å. At a charge of −1 the defect has the trapped hole. 60% of its orbital is on one S, with 25% in all on two more S and 6% on one Se nearby. The first S's bond to Si, of 2.04 Å, lengthens by 0.05 Å. Farther out, one Se at 3.41 Å moves most, by 0.63 Å.", "Formation energy, not settled: 3.00 eV with the Fermi level in mid-gap (2.31 eV at the valence-band top and 1.14 eV at the conduction-band bottom), under the conditions of growth that favour the defect most, with a chemical potential, counted from the element at 0 K, of −1.51 eV for Si, in equilibrium with elemental Se and solid SiSe₂ (structure by analogy). Under the conditions that favour it least, it costs 1.51 eV more. These energies put the crystal 13 meV per atom above its competing phases of other formulas, which is within the functional's error, so it is taken as level with them, which narrows the chemical potentials' range or fixes them.", "At a charge of +1 the defect can capture an electron from the conduction-band bottom, which frees 2.80 eV. Its luminescence isn't settled, since its levels aren't, so these numbers are only for information. The atoms then move, by 11.9 amu^½ Å in mass-weighted distance, and give 0.65 eV to phonons, so the emission peaks at 2.15 eV. Of that relaxation, 0.09 eV is the correction for the cell's size, mostly for the ions' polarisation beyond it. The motion and its forces are only those within the cell. By the forces that set off that motion, the phonons' mean energy is 29 meV, and so the Huang–Rhys factor is 23. That makes the band 0.32 eV wide at half its height in the cold, and 0.45 eV at 300 K. The two states' parabolas cross 1.8 eV up, which is the classical barrier to capture without light. Any error in HSE06's gap passes into these energies.", "At a charge of +2, 0, −2 and −3 at least one starting structure didn't settle, or rearranged the whole cell, and is left out. At a charge of −2 or above, the vacancy's holes can bond the anions around it in many ways. So further starting structures brought those anions together, or moved one towards the empty site. The most promising new structures, if any, were also relaxed in r²SCAN+rVV10, and count where it finds them clearly lower. A still lower one isn't ruled out.", "These further numbers aren't settled. States at a charge of +2, −2 and −3 aren't counted, since the whole cell rearranged. If they are counted, then by r²SCAN+rVV10's own states, at +2, +1, 0, −1, −2, −3 and −4, without the trapped one, (+2/+1) lies 0.36 eV above the valence-band top, (0/−2) lies 1.47 eV below the conduction-band bottom and the uncounted state at a charge of −3 misses being stable by 0.85 eV.", "At a charge of 0 and +1 it has in effect become Se on Si's site beside a vacancy of Se. No barrier to that change was calculated, so a plain vacancy may persist, with other levels. Only the nearest neighbours are listed, so longer bonds may be left out."]}, "run_times": {"this_property": ["Our DFT code, r²SCAN single point, 2 runs (6 atoms): 8 s (4×4×4 k-mesh) and 14 s (245 k-points) on 4 vCPUs (AMD EPYC).", "Our DFT code, r²SCAN single point with band energies, 4 runs (6 atoms): from 8 s (4×4×4 k-mesh, bands at 10 k-points) to 18 s (4×4×4 k-mesh, bands at 132 k-points) on 4 vCPUs (AMD EPYC), summing to 46 s.", "Our DFT code, HSE06 single point with band energies (6 atoms, 4×4×4 k-mesh, bands at 2 k-points): 34 s on 16 vCPUs (AMD EPYC).", "Our DFT code, r²SCAN DFPT Γ-point phonons, permittivity and Born charges with their ground state (6 atoms, 4×4×4 k-mesh, further k-points of its own for the field's response): 16 s on 16 vCPUs (AMD EPYC).", "pydefect, finite-size charge corrections, 49 runs: 2 to 7 s each on 4 vCPUs, summing to 2.2 min.", "Its runs, timed or not, include those on the perfect crystal, and any on an element, but not those behind its hull of competing phases."]}}